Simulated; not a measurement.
{"formula": "C8H18N2O12Se2V2", "space_group": "P-1", "property": "refractive index and optical absorption", "method": {"name": "r²SCAN+U+rVV10 by independent particles, moved to HSE06's gap, without excitons, local fields, phonons or spin–orbit coupling", "program": "dft", "known_error": "We have no test on magnets, and in our tests on 54 other crystals with direct gaps over 1.2 eV, it missed the refractive index measured below the gap by 3% on average."}, "notes": ["In a magnet one shift for all transitions is crude, and those within an ion's own shell, which colour many such crystals, are missing. Local fields would lower the index and the absorption most for light polarised perpendicular to its layers. In our tests on four layered semiconductors, that index less the one within the layers was 0.2 to 0.6 too high, so a large birefringence may be half the real one, and a small one many times too small or of the wrong sign.", "The onsets share the error of HSE06's gap. In our tests on seven magnetic oxides of Ti or V, HSE06's gap was 0.9 to 2.2 eV wider than the measured one.", "Coordinates of k are in the reciprocal axes of the conventional cell.", "The remaining notes are on the crystal's structure and ground state.", "r²SCAN+U+rVV10 can choose the wrong magnetic order, or give one to a crystal that really has none.", "A U can give moments to a compound with one d electron that really has none, as it does the metal SrVO₃, and VO₂, whose ions really pair."], "caution": "Some of these results are doubtful; see the notes after them.", "structure": {"cell": {"a": 6.26, "b": 8.303, "c": 9.215, "alpha": 91.53, "beta": 105.66, "gamma": 107.88}, "sites": [["N", "2i", 0.0326, 0.0472, 0.2085], ["H", "2i", 0.0355, 0.8412, 0.0723], ["H", "2i", 0.0328, 0.1726, 0.1947], ["H", "2i", 0.18, 0.1783, 0.7375], ["H", "2i", 0.2264, 0.9854, 0.6808], ["H", "2i", 0.2622, 0.0388, 0.0827], ["H", "2i", 0.1932, 0.1217, 0.4414], ["H", "2i", 0.2373, 0.9365, 0.3684], ["H", "2i", 0.3356, 0.074, 0.8744], ["H", "2i", 0.3918, 0.1458, 0.331], ["V", "2i", 0.2496, 0.604, 0.8093], ["C", "2i", 0.0537, 0.5926, 0.4863], ["C", "2i", 0.0763, 0.9789, 0.0715], ["C", "2i", 0.1953, 0.0562, 0.7696], ["C", "2i", 0.2296, 0.0635, 0.3474], ["O", "2i", -0.0039, 0.6279, 0.3539], ["O", "2i", 0.0671, 0.3777, 0.1979], ["O", "2i", 0.1925, 0.6943, 0.6011], ["O", "2i", 0.227, 0.4454, 0.9648], ["O", "2i", 0.3979, 0.785, 0.9093], ["O", "2i", 0.4883, 0.5283, 0.7533], ["Se", "2i", 0.2823, 0.5289, 0.1482]], "relaxed_in": "r²SCAN+U+rVV10 (U = 1 eV on V)", "starting_structure": "a measured one from the Crystallography Open Database"}, "values": {"refractive_index_at_long_wavelengths": 1.69, "electronic_permittivity": 2.87, "refractive_index_at_589_nm": 1.72, "refractive_index_at_589_nm_by_polarisation": {"at 35° from a": 1.66, "at 48° from c": 1.7, "at 43° from c": 1.8}, "birefringence_at_long_wavelengths": 0.134, "birefringence_at_589_nm": 0.145, "abbe_number": 38, "onset_of_direct_absorption_at_1_per_μm_eV": 3.96, "onset_above_band_gap_eV": 0.03, "onset_of_direct_absorption_at_10_per_μm_eV": 5.67, "direct_absorption_at_589_nm_per_μm": 0, "efficiency_of_an_ideal_solar_cell_0.5_μm_thick_by_direct_absorption_percent": 0.0}, "ground_state": {"method": "r²SCAN+U+rVV10", "program": "dft", "energy_above_hull_meV_per_atom": 220, "magnetic_order": "antiferromagnetic"}, "notes_on_the_results": {"notes": ["Every transition is moved up by 1.50 eV, which makes the least direct gap 3.96 eV, as in HSE06. The band gap in HSE06 is 3.93 eV, and without phonons nothing is absorbed between the two.", "The transition across r²SCAN+U+rVV10's least direct gap, at the zone-boundary point k = (0.5, −0.5, 0), is weak: its Kane energy 2|p|²/m is 0.03 eV, as a mean over polarisations. No transition at that point up to 3.0 eV higher has a mean Kane energy of 1 eV.", "Some polarisation reaches 1 per μm at 3.96 eV, but from 4.41 to 4.76 eV none does, and only at 5.49 eV do they all. The first polarisation lies at 36° from c and the last at 35° from b, 55° apart. In between, the strongest absorption falls back to 0.00 per μm, at 4.54 eV.", "Up to 11 eV, the mean ε₂, smoothed, has peaks of 0.81 at 5.8 eV, 2.9 at 7.9 eV, 2.1 at 9.5 eV and 1.9 at 10.8 eV.", "A weaker band lies below the main absorption, and the onset at 1 per μm may be either's."]}, "run_times": {"this_property": ["HSE06 single point with band energies (44 atoms, 18 k-points, bands at 8 k-points, spin-polarised): 2.8 min on 16 vCPUs (AMD EPYC).", "r²SCAN+U+rVV10 single point with independent-particle optics, 2 runs (44 atoms, 96 k-points, spin-polarised): 3.0 min (1 k-point for the optics, 67 empty bands) and 62 min (116 empty bands) on 16 vCPUs (AMD EPYC).", "Together these used 18 vCPU-hours."]}}